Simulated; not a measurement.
{"material": "amorphous HfO₂", "defect": "Lu in place of Hf", "method": "These results are calculated by density functional theory, in the hybrid HSE06 unless a key names another functional. The film is modelled by 6 periodic cells, with no surface, which were chosen from 12 for a low energy and a wide gap. First the learned potential PET-MAD-S 1.6 quenched them from the melt at about 70 K/ps, with springs to keep hot anions from pairing. r²SCAN then aged each by keeping whichever of over 100 local disturbances lowered it, and r²SCAN+rVV10 relaxed it to zero stress. Plain r²SCAN then relaxed its atoms once more. Each site is a random Hf atom of a cell. The film only relaxes about the defect, and isn't melted or annealed with it, so an impurity that was there during growth may be bonded otherwise. Our plane-wave PAW DFT code relaxed each charge at fixed volume and spin, first in r²SCAN (500 eV) from distorted starts and from the neighbouring charges' structures, and then in HSE06 (450 eV) from the best of those, at Γ. Spin–orbit coupling and zero-point motion are left out. Charged cells have Kumagai and Oba's correction, and vertical levels that of Gake et al., both in our own code, with the film's dielectric constants from perturbation theory in r²SCAN, at Γ in one to three of its cells.", "known_error": "In our tests, mostly on vacancies, H and main-group guests in oxides and nitrides, a site's thermodynamic level in HSE06 moved by 0.05 eV in VASP at the same structures (root mean square), by 0.2 in a cell four times as large, and by 0.2 with 60% more starts, which moved a mean of six sites by 0.1. Most hardly moved, and a few by 1 eV or more. Those starts moved HSE06's vertical levels by 0.4 eV, and formation energies in both HSE06 and r²SCAN by 0.2, apart from two sites in Si₃N₄. Where we compared them, HSE06's gaps of such cells lay from about 1.5 eV under measured ones (SiO₂ and AlN) to about 1 over (Nb₂O₅), so whether a level near an edge is in a real film's gap isn't settled.", "check_against_measurements": "In HSE06, eleven vertical levels in amorphous oxides were 0.9 eV from measured absorption, photoemission and detrapping energies (root mean square), which misses our bar of 0.6, though an absorption also has the attraction that these leave out. The error in a change was 1.2 eV, against 2.1 for predicting none. HSE06's thermodynamic levels in two silicate glasses failed against redox potentials in melts: under 80% of pairs were in order, and changes were worse than predicting none. A melt compensates each charge and these cells don't, and the errors follow the defect's charge, by about 1 eV for each unit.", "definitions": "A level is the Fermi level at which two relaxed charges are equal in energy, whatever barrier lies between them. A vertical level keeps the atoms of its first charge, and has no attraction between electron and hole. Each method's edges are its own highest filled and lowest empty levels of the same cell with nothing added. They can be tail states, and they and the film's own traps can lie on the miscoordinated atoms that a fast quench leaves. U is the level at which a charge gains an electron less that at which it loses one. It is given only at sites where every carrier is on or beside the defect, and the spin on the Lu changes in both steps with no bond between anions made or broken, so its mean needn't be the difference of the mean levels. A carrier counts as spread if under about half of it lies in a sphere of 15 atoms' volume. So small a cell can't hold a shallow, hydrogen-like state. A state with no unpaired electron is spin-restricted. Each method has its own state of each charge, which is the lowest that it found, except that one with a spread carrier has to be 0.7 eV lower to count, and one with a carrier trapped elsewhere 0.5 eV. Charges that weren't tried can be lower, as the film itself can trap further carriers. A bond is any contact within 0.45 Å of the covalent radii's sum that no third atom bridges at over 80°. Formation energies have the Fermi level at the method's own valence edge, and exchange atoms with hcp Lu and hcp Hf. They leave out what the glass itself gained, where undoing the defect shows a gain. If the Lu held all the change, its formal valence would be the charge plus 4. An atom's spin or share is that in its Voronoi cell.", "charges_tried": ["0", "−1"], "site": "4 of 6", "place_angstrom": [1.67, 1.64, 9.66], "bonds_of_the_Hf_that_was_there_in_r2scan": "O at 1.99, O at 2.03, O at 2.07, O at 2.07, O at 2.10, O at 2.12 Å", "the_host_cells_atoms_by_number_of_bonds_in_r2scan": {"Hf": {"5": 1, "6": 12, "7": 23}, "O": {"2": 1, "3": 48, "4": 23}}, "structure_before_relaxing_made_from_the_r2scan_host": {"lattice_angstrom": [[10.731, 0.354, -0.204], [0.352, 11.184, -0.263], [-0.196, -0.263, 11.079]], "positions_angstrom": {"Hf1": [8.15, 4.39, 10.36], "Hf2": [6.52, 8.17, 0.96], "Hf3": [5.05, 9.75, 4.28], "Hf4": [5.68, 4.62, 1.51], "Hf5": [9.13, 2.59, 6.93], "Hf6": [9.93, 0.0, 9.22], "Hf7": [9.82, 0.9, 3.98], "Hf8": [9.76, 9.43, 1.29], "Hf9": [4.0, 7.22, 2.78], "Hf10": [4.37, 0.43, 7.4], "Hf11": [1.1, 4.89, 3.71], "Hf12": [6.21, 9.71, 9.57], "Hf13": [2.88, 9.16, 7.96], "Hf14": [6.88, 1.65, 9.15], "Hf15": [8.8, 4.62, 2.67], "Hf16": [0.75, 5.02, 8.54], "Hf17": [2.84, 2.95, 1.49], "Hf18": [4.22, 3.53, 9.6], "Hf19": [8.93, 1.56, 1.19], "Hf20": [5.09, 0.73, 1.25], "Hf21": [7.72, 10.66, 6.11], "Hf22": [0.79, 6.07, 0.69], "Hf23": [3.02, 6.62, 5.92], "Hf24": [1.5, 8.84, 3.81], "Hf25": [3.48, 6.77, 10.52], "Hf26": [1.32, 0.41, 6.57], "Hf27": [8.81, 7.66, 9.38], "Hf28": [3.44, 3.35, 5.3], "Hf29": [8.58, 8.11, 4.08], "Hf30": [6.67, 1.88, 3.67], "Hf31": [6.2, 4.93, 4.94], "Hf32": [9.03, 5.56, 6.01], "Hf33": [1.25, 0.03, 1.23], "Hf34": [10.7, 8.42, 6.75], "Hf35": [5.88, 6.75, 8.15], "O36": [5.63, 9.95, 0.49], "O37": [5.1, 6.67, 1.01], "O38": [7.47, 6.11, 9.5], "O39": [10.81, 1.42, 2.28], "O40": [2.19, 3.48, 8.79], "O41": [7.95, 0.95, 5.09], "O42": [9.07, 11.05, 2.36], "O43": [10.54, 1.93, 5.62], "O44": [8.76, 2.49, 3.21], "O45": [7.03, 6.04, 6.59], "O46": [2.13, 6.72, 3.82], "O47": [0.91, 9.97, 7.49], "O48": [4.83, 2.74, 2.04], "O49": [7.5, 5.55, 1.09], "O50": [7.88, 6.13, 4.14], "O51": [3.53, 10.28, 5.97], "O52": [2.49, 0.38, 8.3], "O53": [5.38, 7.78, 9.98], "O54": [5.5, 0.1, 5.78], "O55": [1.67, 4.58, 1.75], "O56": [1.22, 2.21, 0.44], "O57": [6.34, -0.13, 8.14], "O58": [2.55, 7.16, 1.2], "O59": [5.06, 2.26, 8.2], "O60": [8.18, 8.28, 2.1], "O61": [4.12, 7.58, 7.42], "O62": [6.98, 1.55, 1.65], "O63": [10.22, 4.3, 7.11], "O64": [2.44, 3.2, 3.6], "O65": [2.91, 1.73, 6.24], "O66": [9.73, 9.28, 8.5], "O67": [1.78, 5.71, 10.11], "O68": [10.23, 11.03, 0.0], "O69": [3.05, 0.75, 1.72], "O70": [9.72, 6.76, 7.74], "O71": [7.91, 3.78, 5.74], "O72": [10.1, 5.19, 10.02], "O73": [3.5, 1.85, 10.62], "O74": [8.49, 0.78, 7.7], "O75": [9.36, 9.54, 5.64], "O76": [4.84, 5.41, 3.28], "O77": [4.58, 10.01, 8.48], "O78": [1.73, 8.3, 5.84], "O79": [1.09, 10.66, 4.57], "O80": [3.34, 9.27, 3.18], "O81": [6.86, 3.97, 3.11], "O82": [3.91, 4.5, 0.41], "O83": [5.89, 0.49, 10.49], "O84": [5.64, 8.46, 2.71], "O85": [1.08, 9.51, 1.84], "O86": [5.39, 2.95, 4.89], "O87": [10.1, 4.61, 4.29], "O88": [6.19, 3.38, 10.49], "O89": [7.15, 8.39, 8.21], "O90": [10.33, 7.99, -0.09], "O91": [2.65, 8.36, 9.71], "O92": [4.42, 7.64, 4.81], "O93": [6.98, 9.12, 4.89], "O94": [10.78, 1.75, 8.21], "O95": [1.06, -0.29, 10.27], "O96": [4.49, 5.06, 6.08], "O97": [8.91, 12.51, 9.95], "O98": [8.02, 9.16, -0.31], "O99": [4.52, 5.47, 9.13], "O100": [-0.42, 8.39, 3.39], "O101": [1.52, 6.6, 7.56], "O102": [5.43, 0.21, 3.24], "O103": [2.0, 4.79, 5.6], "O104": [8.94, 3.34, 11.97], "O105": [10.29, 6.02, 2.15], "O106": [8.04, 3.32, 8.59], "O107": [10.03, 7.14, 5.25], "Lu108": [1.67, 1.64, 9.66]}}, "gap_in_hse06_ev": 5.55, "gap_in_r2scan_ev": 4.42, "levels": [{"charges": "0/−1", "above_valence_edge_in_hse06_ev": 0.74, "below_conduction_edge_in_hse06_ev": 4.81, "above_valence_edge_in_r2scan_ev": 0.11, "notes_on_hse06": ["Here the spin changes on the atoms beside the Lu, and hardly on the Lu itself."]}], "vertical_levels": [{"from_charge": "0", "to_charge": "−1", "above_valence_edge_in_hse06_ev": 2.41, "below_conduction_edge_in_hse06_ev": 3.14}], "states_in_hse06": [{"charge": "0", "unpaired_electrons": 1, "carriers": "on or beside the defect", "lowest_of_the_charges_tried_at_fermi_levels": "below 0.74 eV", "formation_energy_in_r2scan_ev": 2.9, "bonds_of_the_added_Lu": "O at 2.10, O at 2.15, O at 2.16, O at 2.17, O at 2.19, O at 2.21 Å", "atoms_with_most_spin": [{"atom": "O56", "spin": 0.81, "from_the_added_atom_angstrom": 2.2, "bonds": "Hf at 2.12, Lu at 2.19, Hf at 2.73 Å"}], "other_minima": [{"uncorrected_energy_over_this_in_hse06_ev": -0.39, "unpaired_electrons": 1, "carriers": "some trapped elsewhere in the film"}, {"uncorrected_energy_over_this_in_hse06_ev": 0.45, "unpaired_electrons": 1}], "unpaired_electrons_tried_in_either_method": [1], "starts": {"HSE06": 4, "r²SCAN": 9}, "largest_force_ev_per_angstrom": 0.027, "relaxed_positions_of_atoms_that_moved_over_0.15_angstrom": {"Hf20": [5.06, 0.82, 1.13], "Hf33": [1.24, -0.16, 1.29], "O40": [2.33, 3.62, 8.73], "O56": [1.17, 2.44, 0.48], "O73": [3.6, 1.87, 10.73], "O85": [1.03, 9.32, 1.81], "O94": [10.79, 1.67, 8.07], "O95": [0.99, -0.13, 10.4]}}, {"charge": "−1", "unpaired_electrons": 0, "lowest_of_the_charges_tried_at_fermi_levels": "above 0.74 eV", "formation_energy_in_r2scan_ev": 3.0, "correction_included_in_hse06_ev": 0.1, "bonds_of_the_added_Lu": "O at 2.10, O at 2.13, O at 2.17, O at 2.20, O at 2.20, O at 2.22 Å", "unpaired_electrons_tried_in_either_method": [0], "starts": {"HSE06": 1, "r²SCAN": 6}, "largest_force_ev_per_angstrom": 0.039, "relaxed_positions_of_atoms_that_moved_over_0.15_angstrom": {"O73": [3.63, 1.84, 10.72], "O94": [10.78, 1.67, 8.08]}}]}